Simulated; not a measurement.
{"formula": "C28H28Cu2I2N6S2", "space_group": "P-1", "property": "orbital make-up of the electronic states", "method": {"name": "r²SCAN+rVV10, with Löwdin's projections of the states", "program": "our DFT code", "known_error": "In our tests on 61 crystals, our DFT code and VASP agreed within 0.05 eV on a centre and 1 point on a share nine times in ten, but another choice of orbitals often changes a share by 10 to 60% of itself, and typically moves a centre by 0.1 eV, or by 0.3 for an early metal's d and 0.7 for a metal's p."}, "notes": ["Our DFT code projects the states on free atoms' orbitals, made orthogonal by Löwdin's method, and our own script averages over energy, so counts and shares are approximate.", "A shell's centre is the mean energy of the middle 80% of its filled states, over all its element's atoms, and its marks are the means around their 10% and 90% points. Its count includes its share of the bonds, so a formally empty shell has one too.", "Energies are from the valence-band top, and states are counted down to −12 eV. A shell may have gaps between its marks, so its centre is a mean and needn't be a level. Weight in a distant band can pull a mark far out, and the centre too.", "The shares of the highest filled and the lowest empty state are means over any states that are degenerate with them. Those within 0.3 eV can differ, since a flatter band nearby can outweigh that state.", "The rest of the states lies in shells that aren't named, such as most elements' outer s, or in no orbital, as between the atoms. Most metals' empty p shells aren't projected on, so their neighbours' counts and shares take in part of that weight.", "These states are calculated without spin–orbit coupling, which would split I 5p.", "The remaining notes are on the crystal's structure and ground state.", "r²SCAN binds monovalent Cu in halides too weakly against divalent Cu and the metal, by 0.3 to 0.5 eV for each Cu atom in our tests against measurement. So it makes the real CuCl, CuBr and CuI unstable, and halides with less Cu too stable.", "r²SCAN+rVV10 puts Cu's and Ag's filled d levels too high, so such a compound's gap is typically 0.6 to 1.1 eV too narrow, and can close."], "caution": "Some of these results are doubtful; see the notes after them.", "values": {"filled_shells": {"N 2p": {"electrons_per_atom": 3.5, "centre_eV": -5.35, "lower_mark_eV": -8.9, "upper_mark_eV": -2.3}, "H 1s": {"electrons_per_atom": 0.7, "centre_eV": -6.82, "lower_mark_eV": -10.3, "upper_mark_eV": -4.2}, "Cu 3d": {"electrons_per_atom": 9.7, "centre_eV": -0.98, "lower_mark_eV": -3.0, "upper_mark_eV": -0.1}, "C 2p": {"electrons_per_atom": 2.7, "centre_eV": -6.21, "lower_mark_eV": -9.8, "upper_mark_eV": -2.9}, "S 3p": {"electrons_per_atom": 3.8, "centre_eV": -3.79, "lower_mark_eV": -7.6, "upper_mark_eV": -1.5}, "I 5p": {"electrons_per_atom": 5.6, "centre_eV": -2.09, "lower_mark_eV": -3.5, "upper_mark_eV": -0.3}}, "shares_within_0.3_eV_of_the_valence_band_top_percent": {"Cu 3d": 70, "I 5p": 17, "N 2p": 6, "C 2p": 1, "the rest": 4}, "shares_within_0.3_eV_of_the_conduction_band_bottom_percent": {"C 2p": 71, "N 2p": 22, "Cu 3d": 2, "I 5p": 1, "the rest": 4}, "shares_of_the_highest_filled_state_percent": {"Cu 3d": 59, "I 5p": 33, "N 2p": 4, "C 2p": 1, "the rest": 3}, "shares_of_the_lowest_empty_state_percent": {"C 2p": 67, "N 2p": 25, "Cu 3d": 2, "H 1s": 1, "I 5p": 1, "the rest": 4}}, "structure": {"cell": {"a": 7.71, "b": 9.635, "c": 11.498, "alpha": 109.51, "beta": 90.87, "gamma": 111.28}, "sites": [["N", "2i", 0.0986, 0.2849, 0.086], ["N", "2i", 0.1796, 0.4381, 0.3048], ["N", "2i", 0.2844, 0.7036, 0.5712], ["H", "2i", -0.0143, 0.8523, 0.1371], ["H", "2i", 0.0202, 0.5686, 0.3807], ["H", "2i", 0.0047, 0.8686, 0.6662], ["H", "2i", 0.1841, 0.5157, 0.8157], ["H", "2i", 0.1656, 0.949, 0.3494], ["H", "2i", 0.204, 0.9635, 0.7876], ["H", "2i", 0.2115, 0.0223, 0.6557], ["H", "2i", 0.2064, 0.0304, 0.0316], ["H", "2i", 0.318, 0.5798, 0.9895], ["H", "2i", 0.3727, 0.1881, -0.0045], ["H", "2i", 0.3652, 0.8467, 0.8978], ["H", "2i", 0.4193, 0.8571, 0.3798], ["H", "2i", 0.4668, 0.9903, 0.1284], ["H", "2i", 0.4934, 0.6733, 0.2], ["Cu", "2i", 0.3583, 0.5341, 0.4678], ["C", "2i", 0.0405, 0.4878, 0.2955], ["C", "2i", 0.0361, 0.6598, 0.9229], ["C", "2i", 0.0734, 0.5595, 0.8158], ["C", "2i", 0.0978, 0.8145, 0.1519], ["C", "2i", 0.1402, 0.7118, 0.0485], ["C", "2i", 0.1587, 0.921, 0.687], ["C", "2i", 0.1979, 0.3338, 0.1974], ["C", "2i", 0.198, 0.8677, 0.2703], ["C", "2i", 0.2298, 0.8013, 0.6225], ["C", "2i", 0.284, 0.6614, 0.0674], ["C", "2i", 0.3417, 0.818, 0.2874], ["C", "2i", 0.3487, 0.1237, 0.0597], ["C", "2i", 0.3838, 0.7143, 0.1856], ["C", "2i", 0.4968, 0.0552, 0.0643], ["S", "2i", 0.3696, 0.2622, 0.2161], ["I", "2i", 0.2949, 0.3095, 0.5638]], "relaxed_in": "r²SCAN+rVV10", "starting_structure": "a measured one from the Crystallography Open Database"}, "ground_state": {"method": "r²SCAN+rVV10", "program": "our DFT code", "energy_above_hull_meV_per_atom": 207, "magnetic_order": "none"}, "notes_on_the_results": {"notes": ["What a shell has below the lowest energy that is counted, as in the 2s bands of N, O and F, is left out, so its count can be short. That limit may run through a band here, so the marks and centres of H 1s may depend on it.", "The remaining notes are on the crystal's structure and ground state.", "Its volume ends 5% smaller than in the measured structure from which it began. The calculation leaves out thermal and zero-point expansion."]}, "run_times": {"this_property": ["Our DFT code, r²SCAN+rVV10 single point with density of states (68 atoms, 36 k-points, 336-point k-mesh for the density of states): 4.1 min on 16 vCPUs (AMD EPYC)."]}}